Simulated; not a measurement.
{"formula": "K2NiF4", "space_group": "I4/mmm", "property": "magnetic ground state among collinear orders", "method": {"name": "r²SCAN+U (U = 2.4 eV on Ni)", "program": "dft", "known_error": "On oxides and halides with a U in our tests, it told rightly whether a magnet has a net moment or is an antiferromagnet in 158 of 184, missed measured ordered moments by 0.3 μB on average, and gave an order to 10 of 11 that really have none. Its competing phases and elements may have used one too. Put on one zero, their energies agreed within 0.13 meV per atom in nine of ten, but about one magnetic run in fifty ended in another state."}, "notes": ["The moments are spins alone, and a site's is that within a sphere whose radius is about 0.4 of its atom's shortest bond.", "A label such as F2 counts that element's sites, in the structure's order.", "In our tests on five chlorides and bromides, the gap in r²SCAN with a U was up to 1.5 eV too narrow. We have tested no fluoride, whose gap may be several eV too narrow."], "caution": "Some of these results are doubtful; see the notes after them.", "structure": {"cell": {"a": 4.01, "c": 13.039}, "sites": [["K", "4e", 0, 0, 0.3548], ["Ni", "2a", 0, 0, 0], ["F", "4c", 0, 0.5, 0], ["F", "4e", 0, 0, 0.1539]], "relaxed_in": "r²SCAN+U (U = 2.4 eV on Ni)", "starting_structure": "a measured one from the Crystallography Open Database"}, "values": {"magnetic_order": "antiferromagnetic", "kind_of_order_is_decided_in_this_method": true, "net_moment_μB_per_formula_unit": 0.0, "site_moments_μB": {"Ni": [1.73, -1.73], "F2": [0.03, -0.03]}, "list_of_orders": [{"order": "the ground state's order (spins opposed in all of the Ni–Ni pairs at 4.01 Å and half at 7.11 Å)", "energy_meV_per_magnetic_atom": -51}, {"order": "spins opposed in half of the Ni–Ni pairs at 4.01 Å and half at 7.11 Å", "energy_meV_per_magnetic_atom": -26}, {"order": "spins opposed in none of the Ni–Ni pairs at 4.01 Å and all at 7.11 Å", "energy_meV_per_magnetic_atom": 0.0}, {"order": "parallel spins", "energy_meV_per_magnetic_atom": 0}]}, "measured": ["The measured magnetic order is antiferromagnetic, with neighbouring spins antiparallel in the NiF₂ planes, at low temperature (quoted by Bossini et al., arXiv:1710.03143, 2017).", "A real order can be non-collinear, or repeat over a longer distance than any of the few arrangements that are calculated."], "ground_state": {"method": "r²SCAN+U", "program": "dft", "energy_above_hull_meV_per_atom": 0}, "notes_on_the_results": {"notes": ["By their coarse meshes of k-points, the list's energies can be several meV off.", "Spins are opposed in all of the Ni–Ni pairs at 4.01 Å and in none at 5.67 Å. The spins form alternating (110) layers, 2.8 Å apart. The pairs that F bridges at over 140° are Ni–F–Ni at 4.01 Å (180°), all opposed.", "This is the lowest state found from five collinear starts. The list's distances and energies, per Ni, are from rougher runs with fewer k-points, on the structure relaxed from parallel spins. With the full k-points, and relaxed only where that promised a gain, this state lies 51 meV per Ni below parallel spins. Relaxing this order promised next to no gain, so its structure is the one to which the parallel start relaxed. The list leaves out the state without moments, which lies at +2378."]}}